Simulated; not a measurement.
{"step": "Si2H6* + Cl* → SiH3SiH2* + HCl*", "face": "PtSi(011)", "about": "Part of a network of reactions for the thermal atomic layer deposition of PtSi on itself. The slab was cut from the crystal at rev-vdW-DF2's lattice (a = 5.657, b = 3.626, c = 5.967 Å), and is 8.2 Å thick, with its lowest 50% of atoms held and Si outermost. In rev-vdW-DF2 it had the lowest surface energy of 37 endings of 9 low-index faces that aren't polar, each in its smallest cell, at chemical potentials midway between those of the film's equilibria with its two neighbouring solids. In rev-vdW-DF2's tests of this slab with Cl, CO and an adatom, a finer k-mesh than the energies' moved an energy of adsorption by up to 0.02 eV (1.4%), and more held layers by 0.11 eV (9.7%), where the percentages are of those energies' mean size.", "method": "Plane-wave PAW DFT in our DFT code. rev-vdW-DF2 made the structures and vibrations, from starts that learned potentials proposed, and r²SCAN+rVV10, optB88-vdW and RPBE are single points on those structures. optB88-vdW is close kin to rev-vdW-DF2, so their agreement shows little, and RPBE has no dispersion, so it binds large fragments too weakly. A star marks what is adsorbed. Each fragment is alone in its cell on a clean face, where a film that grows is crowded and rough. Energies are electronic, with no zero-point energy unless they say so. The slab is Pt48Si48, with its lowest 48 atoms held, in a cell of 1.58 nm² by 25 Å, with a dipole correction. Its k-mesh is 2×2 shifted for structures and 2×2 shifted for energies, which are extrapolated from a Gaussian smearing of 0.2 eV. Each energy had a search for lower electronic states. rev-vdW-DF2's also tested for a magnet, and the other methods have spin only where it found one. Wavenumbers are with the slab held still, so by the reduced mass the stretch of a bond to one of its atoms is too low, by up to about half where that atom is much the lighter. Reactants and products are each at their lowest found, and apart, from runs that aren't among those timed here. For a metal complex that any cycle doses, a whole silane, H2, O2, O3 and N2O, that is only among the forms in which it lands from the gas. Atoms count as bonded within 1.22 times the sum of their covalent radii plus 0.1 Å, and hollows of different stacking aren't told apart.", "search": "The learned potential PET-MAD began 18 scans and 40 guesses with the bonds half made, and refined the lowest, which it also tried at 24 other places. Another learned potential climbed from 32 copies of the lowest tops. DFT tried 4 of the lowest paths, and a lower one may exist. Moves between sites and conformers are taken to be faster than the step. One calculator jumped between all these structures, which is the likely cause of any warning on its trajectory's energy.", "known_errors": ["Against 15 barriers of small molecules on Ru, Rh, Ir and NiAl, derived from measurements (three are those of functionals that match molecular beams, one of them RPBE), the mean absolute error was 0.41 eV (46% of the mean size) in rev-vdW-DF2, 0.50 (55%) in r²SCAN+rVV10, 0.35 (39%) in optB88-vdW and 0.16 (18%) in RPBE. On average rev-vdW-DF2 put the 7 from the gas 0.56 eV (77%) too low, the 5 splittings on the surface 0.29 eV (31%) too low and the 3 recombinations 0.28 eV (22%) too high. In rev-vdW-DF2, 29 differences between them of over 0.2 eV (0.87 on average) were 58% off, and 86% had the right sign. So rev-vdW-DF2 missed our pass mark (0.2 eV and 25%, with differences under 50% off and 85% right in sign). RPBE met it. Trends between faces are barely tested. No measured case had a halogen, a precursor or a large ligand, or was on Mo or a silicide.", "A random 162 steps were searched again on PET-MAD alone, about three times as hard and from another seed. In rev-vdW-DF2 its top was over 0.1 eV lower (about 14% of a typical barrier) in 24, and that much higher in 11. Only 10 of the lower ones were converged saddles that lead to the products, and those were at most 0.5 eV lower.", "As a test of the program alone, VASP made r²SCAN+rVV10 single points on the same structures for 1099 steps of smaller fragments without spin. Its barriers differed from our DFT code's by a mean 0.004 eV (0.6% of their mean size), and by at most 0.03."], "outcome": "On the lowest proposed path DFT couldn't converge this step's saddle, so the barrier is only an estimate, which may be too high or too low. The top is no stationary point: DFT relaxed it with its reacting coordinates held where PET-MAD's path was highest, and with springs on any other bond within the adsorbate that was about to part. ", "reaction_energy_eV": {"rev-vdW-DF2": 0.54, "r²SCAN+rVV10": 0.58, "optB88-vdW": 0.6, "RPBE": 0.57, "range": "0.06 eV, 10% of their mean size (0.06 eV without RPBE)", "signs": "agree"}, "in_rev-vdW-DF2": {"apart": {"Si2H6*": "no bond to the slab", "Cl*": "Cl to 1 Si", "HCl*": "no bond to the slab", "SiH3SiH2*": "Si to 1 Si"}, "at_the_top": {"bonds_to_the_slab_Å": {"Si5–Si(s)": [2.35], "H6–Pt(s)": [1.85], "Cl9–Si(s)": [2.32]}, "own_bonds_Å": {"Si1–H2": 1.49, "Si1–H3": 1.49, "Si1–H4": 1.49, "Si1–Si5": 2.35, "Si5–H7": 1.5, "Si5–H8": 1.5, "H6–Cl9": 1.61}, "bader_charge_e": -0.17, "bader_charges_e": {"Si1": 1.98, "H2": -0.65, "H3": -0.64, "H4": -0.65, "Si5": 1.36, "H6": 0.2, "H7": -0.63, "H8": -0.63, "Cl9": -0.52}, "work_function_eV": {"clean": 5.07, "with_it": 4.91}, "d_band_centre_of_the_bonded_atoms_when_clean_eV": -3.28, "largest_move_of_a_slab_atom_Å": 0.27, "wavenumbers_cm-1": "452i 24 50 61 77 96 127 188 277 325 330 414 473 483 540 639 657 754 831 882 907 909 2115 2134 2137 2149 2158"}}, "notes": ["Si2H6* is taken as it lands from the gas, with no full bond from its Si to the slab. A form with one may be much lower, and may be the one in which it lands on another face."], "run_times": ["a search for a fragment's poses with the learned potential PET-MAD (104 atoms): 205 s on 16 vCPUs (AMD EPYC).", "a search for a step's saddles with the learned potential PET-MAD (105 atoms): 2,509 s on 16 vCPUs (AMD EPYC).", "rev-vdW-DF2 search for a saddle and its ends in our DFT code, with the learned potential PET-MAD choosing the steps, 2 runs (105 atoms): 721 to 8,025 s each on 16 vCPUs (AMD EPYC).", "rev-vdW-DF2 relaxation of a slab in our DFT code (96 atoms): 43 s on 16 vCPUs (AMD EPYC).", "rev-vdW-DF2 single point on a slab in our DFT code, with a search for lower electronic states, 3 runs (96 to 105 atoms): 25 to 295 s each on 16 vCPUs (AMD EPYC).", "r²SCAN+rVV10 single point on a slab in our DFT code, with a search for lower electronic states, 2 runs (96 to 105 atoms): 137 to 163 s each on 16 vCPUs (AMD EPYC).", "optB88-vdW single point on a slab in our DFT code, with a search for lower electronic states, 2 runs (96 to 105 atoms): 42 s each on 16 vCPUs (AMD EPYC).", "RPBE single point on a slab in our DFT code, with a search for lower electronic states, 2 runs (96 to 105 atoms): 25 to 92 s each on 16 vCPUs (AMD EPYC, Intel Xeon).", "searches for saddles and their ends with a learned potential, and not DFT (105 atoms): 36 s on one shared H100.", "rev-vdW-DF2 force constants of an adsorbate by finite differences in our DFT code, 2 runs (105 atoms): 465 to 856 s each on 16 vCPUs (AMD EPYC, Intel Xeon)."]}